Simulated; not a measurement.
{"formula": "Ca4RhP", "space_group": "P4/mmm", "property": "electric field gradients and quadrupole couplings", "method": {"name": "r²SCAN", "program": "dft", "known_error": "In our tests on 74 crystals, none a known magnet or with a U, 83 quadrupole couplings lay typically 10% from the measured ones, but small ones can be far off, and in four salts with nearly degenerate d orbitals Fe's Mössbauer splittings were mostly 1.6 to 3 times too large."}, "notes": ["The gradients are for atoms at rest. Vzz is the tensor's principal value of largest size. A coupling is the size of eQVzz/h, for the isotope's tabulated quadrupole moment Q (Stone, IAEA, INDC(NDS)-0833, 2021).", "The gradients are those of the magnetic state, whose order, uneven filling of the orbitals or slight distortion can give a site a gradient or an asymmetry that the structure's symmetry forbids. Where it makes a site's atoms differ, the largest is given. An NQR line leaves out the hyperfine field of that order, which would split it."], "caution": "Some of these results are doubtful; see the notes after them.", "structure": {"cell": {"a": 4.848, "c": 6.959}, "sites": [["Ca", "4i", 0, 0.5, 0.2442], ["Rh", "1a", 0, 0, 0], ["P", "1d", 0.5, 0.5, 0.5]], "relaxed_in": "r²SCAN", "starting_structure": "a calculated one from the Open Quantum Materials Database"}, "values": {"sites": {"Ca": {"Vzz_1e21_V_per_m2": -0.71, "asymmetry": 0.92, "Vzz_axis": "along c", "isotope": "43Ca", "quadrupole_coupling_size_MHz": 0.699, "highest_NQR_line_MHz": 0.136}, "Rh": {"Vzz_1e21_V_per_m2": -0.61, "asymmetry": 0.0}, "P": {"Vzz_1e21_V_per_m2": -1.06, "asymmetry": 0.0}}}, "ground_state": {"method": "r²SCAN", "program": "dft", "energy_above_hull_meV_per_atom": 81, "magnetic_order": "ferromagnetic", "kind_of_order_is_decided_in_this_method": false}, "notes_on_the_results": {"notes": ["At Rh and P, a coarser mesh of k-points may change the gradient by up to a quarter, or by 0.04 × 10²¹ V/m² where it is small.", "Where the asymmetry is near 1, Vzz's sign and axis say little.", "The remaining notes are on the crystal's structure and ground state.", "The magnetic order is undecided, since no order with opposed spins was tried. DFT often gives a metal weak moments that the real one lacks, so this one's may not be real."]}, "run_times": {"this_property": ["r²SCAN single point with electric field gradients, 2 runs (6 atoms, spin-polarised): 21 s (1,210 k-points) and 33 s (2,304 k-points) on 16 vCPUs (AMD EPYC)."]}}